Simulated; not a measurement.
{"formula": "KCoSnO4", "space_group": "P2/m", "property": "spin–orbit splittings at the band edges", "method": {"name": "r²SCAN with spin–orbit coupling", "program": "dft", "known_error": "In our tests on 11 semiconductors with no atom heavier than tellurium, r²SCAN's split-off energies were typically 5% under the measured ones (in Carrier and Wei, arXiv:cond-mat/0403409), while its gaps are usually too narrow, and its spin splittings have had only one test against measurement (Sakano et al., arXiv:1205.3005)."}, "notes": ["The bands, and so the gap, were made self-consistent with spin–orbit coupling, with no atom moved.", "The crystal has an inversion, which with time reversal keeps every level twofold, so no band's spins are split.", "Coordinates of k are in the reciprocal axes of the conventional cell.", "The remaining notes are on the crystal's structure and ground state.", "In a compound of low-spin Fe, Co or Ni without moments, the gap in r²SCAN+U can be too wide as well as too narrow."], "values": {"r²SCAN_gap_without_the_coupling_eV": 1.98, "r²SCAN_gap_with_the_coupling_eV": 1.98, "valence_top_at": "zone-boundary point k = (0.5, 0, −0.5)", "conduction_bottom_at": "zone-boundary point k = (0.5, 0, −0.5)", "valence_spin_splitting_meV": 0, "valence_spin_splitting_coefficient_α_eV_Å": 0, "conduction_spin_splitting_meV": 0, "conduction_spin_splitting_coefficient_α_eV_Å": 0}, "structure": {"cell": {"a": 5.149, "b": 3.053, "c": 6.282, "beta": 90.98}, "sites": [["K", "1a", 0, 0, 0], ["Co", "1c", 0, 0, 0.5], ["Sn", "1h", 0.5, 0.5, 0.5], ["O", "2m", 0.3206, 0, 0.6652], ["O", "2n", 0.145, 0.5, 0.3416]], "relaxed_in": "r²SCAN+U (U = 2.3 eV on Co)", "starting_structure": "a calculated one, made by putting other elements into a structure from the Materials Project or the Crystallography Open Database and relaxing it with the learned potential PET-OMat"}, "ground_state": {"method": "r²SCAN+U", "program": "dft", "energy_above_hull_meV_per_atom": 34, "magnetic_order": "none"}, "notes_on_the_results": {"notes": ["Without the coupling, neither edge is a threefold level that lies clear of the other bands, so no split-off energy is given."]}, "run_times": {"this_property": ["r²SCAN single point, 2 runs (7 atoms): 9 s (96 k-points) and 16 s (378 k-points) on 4 vCPUs (Intel Xeon).", "r²SCAN single point with band energies, 2 runs (7 atoms, 96 k-points): 5 s (bands at 5 k-points) and 7 s (bands at 155 k-points) on 4 vCPUs (AMD EPYC).", "r²SCAN+SOC single point with band energies (7 atoms, 96 k-points, with a search for the band edges over many further k-points): 4 s on 16 vCPUs (AMD EPYC).", "Together these used 3.5 vCPU-minutes."]}}